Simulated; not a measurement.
{"formula": "C17H17BrN2", "space_group": "P-1", "property": "electric field gradients and quadrupole couplings", "method": {"name": "r²SCAN+rVV10", "program": "dft", "known_error": "In our tests on 74 crystals, 83 quadrupole couplings of various elements lay typically 10% from the measured ones, and within 25% four times in five, though small ones can be far off."}, "notes": ["The gradients are for atoms at rest. Vzz is the tensor's principal value of largest size. A coupling is the size of eQVzz/h, for the isotope's tabulated quadrupole moment Q (Stone, IAEA, INDC(NDS)-0833, 2021). A site's number counts its element's sites in the structure's order.", "Our tests had no ²H, and no ¹⁴N in a molecule. Where water or a CH₃, NH₃ or NH₄ group turns, a measured coupling is an average, and can be far smaller.", "The remaining notes are on the crystal's structure and ground state.", "In a crystal of molecules, the gap in r²SCAN+rVV10 was typically 35 to 45% narrower than by G₀W₀ in our tests."], "caution": "Some of these results are doubtful; see the notes after them.", "structure": {"cell": {"a": 6.95, "b": 9.215, "c": 11.274, "alpha": 76.17, "beta": 73.39, "gamma": 86.02}, "sites": [["C", "2i", 0.0055, 0.0031, 0.1555], ["C", "2i", 0.054, 0.3764, 0.2573], ["C", "2i", 0.0677, 0.0608, 0.6172], ["C", "2i", 0.0574, 0.9271, 0.2644], ["C", "2i", 0.0814, 0.4573, 0.3413], ["C", "2i", 0.1186, 0.4324, 0.1263], ["C", "2i", 0.1695, 0.9125, 0.8368], ["C", "2i", 0.1689, 0.5971, 0.2899], ["C", "2i", 0.212, 0.5717, 0.0748], ["C", "2i", 0.2401, 0.973, 0.6076], ["C", "2i", 0.2314, 0.6545, 0.1584], ["C", "2i", 0.2515, 0.8386, 0.2552], ["C", "2i", 0.2897, 0.9006, 0.718], ["C", "2i", 0.358, 0.3293, 0.8209], ["C", "2i", 0.3925, 0.6469, 0.4056], ["C", "2i", 0.3997, 0.3063, 0.6855], ["C", "2i", 0.4533, 0.2141, 0.9102], ["H", "2i", -0.0165, 0.2675, 0.2947], ["H", "2i", 0.0309, 0.1213, 0.5315], ["H", "2i", 0.0356, 0.4103, 0.4431], ["H", "2i", 0.0957, 0.3671, 0.0634], ["H", "2i", 0.1035, 0.9945, 0.0638], ["H", "2i", 0.2113, 0.8575, 0.9223], ["H", "2i", 0.1952, 0.3229, 0.8637], ["H", "2i", 0.2685, 0.6122, -0.0273], ["H", "2i", 0.3344, 0.9625, 0.5153], ["H", "2i", 0.2892, 0.3704, 0.6416], ["H", "2i", 0.3641, 0.9071, 0.2665], ["H", "2i", 0.3736, 0.6866, 0.4925], ["H", "2i", 0.3709, 0.1895, 0.6906], ["H", "2i", 0.3824, 0.5251, 0.4338], ["H", "2i", 0.402, 0.4423, 0.8178], ["H", "2i", 0.3963, 0.1021, 0.9225], ["H", "2i", 0.4119, 0.2399, 1.0041], ["N", "2i", 0.2188, 0.698, 0.3543], ["N", "2i", 0.3248, 0.7962, 0.1312], ["Br", "2i", 0.4732, 0.2183, 0.2915]], "relaxed_in": "r²SCAN+rVV10", "starting_structure": "a measured one from the Crystallography Open Database"}, "values": {"sites": {"C1": {"Vzz_1e21_V_per_m2": 3.11, "asymmetry": 0.07}, "C2": {"Vzz_1e21_V_per_m2": 2.76, "asymmetry": 0.07}, "C3": {"Vzz_1e21_V_per_m2": 2.99, "asymmetry": 0.07}, "C4": {"Vzz_1e21_V_per_m2": 2.82, "asymmetry": 0.34}, "C5": {"Vzz_1e21_V_per_m2": 2.51, "asymmetry": 0.12}, "C6": {"Vzz_1e21_V_per_m2": 2.61, "asymmetry": 0.11}, "C7": {"Vzz_1e21_V_per_m2": 2.63, "asymmetry": 0.23}, "C8": {"Vzz_1e21_V_per_m2": -2.61, "asymmetry": 0.3}, "C9": {"Vzz_1e21_V_per_m2": 2.41, "asymmetry": 0.16}, "C10": {"Vzz_1e21_V_per_m2": 2.44, "asymmetry": 0.22}, "C11": {"Vzz_1e21_V_per_m2": -2.52, "asymmetry": 0.27}, "C12": {"Vzz_1e21_V_per_m2": 2.17, "asymmetry": 0.97}, "C13": {"Vzz_1e21_V_per_m2": -3.4, "asymmetry": 0.63}, "C14": {"Vzz_1e21_V_per_m2": 0.6, "asymmetry": 0.95}, "C15": {"Vzz_1e21_V_per_m2": 2.79, "asymmetry": 0.23}, "C16": {"Vzz_1e21_V_per_m2": 0.68, "asymmetry": 0.86}, "C17": {"Vzz_1e21_V_per_m2": 2.69, "asymmetry": 0.28}, "H1": {"Vzz_1e21_V_per_m2": 2.9, "asymmetry": 0.07, "isotope": "2H", "quadrupole_coupling_size_MHz": 0.2, "highest_NQR_line_MHz": 0.154}, "H2": {"Vzz_1e21_V_per_m2": 2.87, "asymmetry": 0.05, "isotope": "2H", "quadrupole_coupling_size_MHz": 0.198, "highest_NQR_line_MHz": 0.151}, "H3": {"Vzz_1e21_V_per_m2": 2.78, "asymmetry": 0.06, "isotope": "2H", "quadrupole_coupling_size_MHz": 0.192, "highest_NQR_line_MHz": 0.147}, "H4": {"Vzz_1e21_V_per_m2": 2.92, "asymmetry": 0.06, "isotope": "2H", "quadrupole_coupling_size_MHz": 0.202, "highest_NQR_line_MHz": 0.154}, "H5": {"Vzz_1e21_V_per_m2": 2.91, "asymmetry": 0.04, "isotope": "2H", "quadrupole_coupling_size_MHz": 0.201, "highest_NQR_line_MHz": 0.153}, "H6": {"Vzz_1e21_V_per_m2": 2.79, "asymmetry": 0.07, "isotope": "2H", "quadrupole_coupling_size_MHz": 0.193, "highest_NQR_line_MHz": 0.148}, "H7": {"Vzz_1e21_V_per_m2": 2.71, "asymmetry": 0.04, "isotope": "2H", "quadrupole_coupling_size_MHz": 0.188, "highest_NQR_line_MHz": 0.142}, "H8": {"Vzz_1e21_V_per_m2": 2.87, "asymmetry": 0.07, "isotope": "2H", "quadrupole_coupling_size_MHz": 0.199, "highest_NQR_line_MHz": 0.152}, "H9": {"Vzz_1e21_V_per_m2": 2.89, "asymmetry": 0.06, "isotope": "2H", "quadrupole_coupling_size_MHz": 0.2, "highest_NQR_line_MHz": 0.153}, "H10": {"Vzz_1e21_V_per_m2": 2.72, "asymmetry": 0.04, "isotope": "2H", "quadrupole_coupling_size_MHz": 0.188, "highest_NQR_line_MHz": 0.143}, "H11": {"Vzz_1e21_V_per_m2": 2.65, "asymmetry": 0.03, "isotope": "2H", "quadrupole_coupling_size_MHz": 0.183, "highest_NQR_line_MHz": 0.139}, "H12": {"Vzz_1e21_V_per_m2": 2.67, "asymmetry": 0.05, "isotope": "2H", "quadrupole_coupling_size_MHz": 0.185, "highest_NQR_line_MHz": 0.141}, "H13": {"Vzz_1e21_V_per_m2": 2.73, "asymmetry": 0.03, "isotope": "2H", "quadrupole_coupling_size_MHz": 0.189, "highest_NQR_line_MHz": 0.143}, "H14": {"Vzz_1e21_V_per_m2": 2.7, "asymmetry": 0.07, "isotope": "2H", "quadrupole_coupling_size_MHz": 0.187, "highest_NQR_line_MHz": 0.144}, "H15": {"Vzz_1e21_V_per_m2": 2.71, "asymmetry": 0.03, "isotope": "2H", "quadrupole_coupling_size_MHz": 0.187, "highest_NQR_line_MHz": 0.142}, "H16": {"Vzz_1e21_V_per_m2": 2.69, "asymmetry": 0.06, "isotope": "2H", "quadrupole_coupling_size_MHz": 0.186, "highest_NQR_line_MHz": 0.142}, "H17": {"Vzz_1e21_V_per_m2": 2.68, "asymmetry": 0.06, "isotope": "2H", "quadrupole_coupling_size_MHz": 0.185, "highest_NQR_line_MHz": 0.142}, "N1": {"Vzz_1e21_V_per_m2": -11.0, "asymmetry": 0.02, "isotope": "14N", "quadrupole_coupling_size_MHz": 5.45, "highest_NQR_line_MHz": 4.11}, "N2": {"Vzz_1e21_V_per_m2": -10.7, "asymmetry": 0.04, "isotope": "14N", "quadrupole_coupling_size_MHz": 5.29, "highest_NQR_line_MHz": 4.02}, "Br": {"Vzz_1e21_V_per_m2": 73.0, "asymmetry": 0.11, "Vzz_axis": "towards a neighbouring C", "isotope": "79Br", "quadrupole_coupling_size_MHz": 545, "highest_NQR_line_MHz": 273}}}, "ground_state": {"method": "r²SCAN+rVV10", "program": "dft", "energy_above_hull_meV_per_atom": 213, "magnetic_order": "none"}, "notes_on_the_results": {"notes": ["By Löwdin's projections, Br's p orbital along the axis of Vzz holds 1.20 electrons, and the two across it 1.94 each on average. These counts move charge from anions to cations, so they compare only between sites with like neighbours, and to about 0.03 electron. In our tests such counts followed large changes of a gradient, but not always those of about 10%.", "Where the asymmetry is near 1, Vzz's sign and axis say little."]}, "run_times": {"this_property": ["r²SCAN+rVV10 single point with electric field gradients (74 atoms, 60 k-points): 31 s on 16 vCPUs (AMD EPYC).", "r²SCAN+rVV10 single point (74 atoms, 60 k-points): 39 s on 16 vCPUs (AMD EPYC).", "Together these used 19 vCPU-minutes."]}}